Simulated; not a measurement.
{"material": "amorphous SiO₂/largely crystalline HfO₂ with an oxide layer of 75% Tb and 25% Ti", "family": "dipole layers between amorphous silica and largely crystalline hafnia", "design": {"dopant": "Ti", "codopant": "Tb", "share": 75}, "added_cations_1e14_per_cm2": {"Tb": 5.44, "Ti": 1.81}, "method": "Learned potentials made this structure. NEP89 quenched the two films, and PET-MAD relaxed them, and then, with every mass set to 25 u, melted the middle of the stack at 5000 K, held it at 3200 K for 4.5 ps, cooled it to 1400 K in 9 ps and then to 100 K, and relaxed it. r²SCAN in our DFT code at 500 eV (PAW, Γ point, dipole correction) then relaxed it for up to 12 steps, towards 0.12 eV/Å. Atoms tagged 0 stayed where the potentials put them, and those tagged 2 moved as one body. The undoped stacks' and crystalline oxides' values were calculated beforehand in our DFT code, with the same PAW files. A threshold shift is the vacuum step of a blank, which is the same stack with a layer of HfO₂, less this stack's. The learned potential is poor for open 4f shells, so it melted Y in place of Tb, and only the DFT relaxation tells the two apart. There Tb is trivalent, with its 4f electrons held in the core, so their levels are left out of the gap.", "check_against_measurements": "This method missed its check: for six elements, differences between mean shifts were 0.32 V off, where 0.25 was allowed and predicting no change gives 0.44. That supports a large change's direction, and not its size. The other quantities are unchecked. No measured shift was compared for Tb. Measured with Ti alone, in other stacks: about +0.25 V for 1 nm of its oxide (Maeng et al., Applied Physics Letters 96, 082905, 2010).", "limits": "There is no silicon channel, gate metal or fixed charge, and the layer was put at the interface by hand. The potentials have no explicit long-range electrostatics. PET-MAD's energies favour large dipoles more than r²SCAN's do, so it probably exaggerates differences between layers. The slab's free faces can set its gap. The melt's height is fixed by an assumed volume for each oxide, which the added thickness mostly repeats.", "note": "This is one small glass. Its step scatters from glass to glass by 0.6 to 1.2 V, depending on the layer, so only the mean of many is a prediction. A state's shares are as our DFT code divides it among the atoms, and another division would give other shares.", "caution": "Some of these results are doubtful; see the notes after them.", "zero_of_the_shifts": "The blank only adds HfO₂ to HfO₂, which should shift nothing, yet its vacuum step lies 0.26 ± 0.05 V from that of the stack with no layer, for an unknown cause. So the zero of these shifts is unsure by about that much, and those from the blank were mostly more negative than the measured ones. This layer's mean shift is negative from the blank and positive from the stack with no layer, so the calculation doesn't show which way it moves a threshold.", "threshold_shift_of_all_cells_V": {"mean": -0.257, "standard_error": 0.068, "cells": 128, "mean_from_the_stack_with_no_layer": 0.008}, "r2SCAN": {"vacuum_step_hafnia_less_silica_eV": -1.39, "slab_gap_eV": 3.431, "highest_filled_state_shares": {"O": 0.95, "Si": 0.03, "Hf": 0.0, "Tb": 0.01, "Ti": 0.01}, "lowest_empty_state_shares": {"O": 0.22, "Si": 0.02, "Hf": 0.0, "Tb": 0.01, "Ti": 0.75}, "threshold_shift_V": -0.198, "largest_force_left_eV_per_angstrom": 0.045, "dopants": {"Tb": {"effective_coordination_number": 5.17, "oxygen_bond_angstrom": 2.264, "share_of_its_oxygens_on_Si": 0.42, "share_of_its_oxygens_on_Hf": 0.58}, "Ti": {"effective_coordination_number": 3.83, "oxygen_bond_angstrom": 1.829, "share_of_its_oxygens_on_Si": 0.62, "share_of_its_oxygens_on_Hf": 0.25}}, "Si_O_Si_bridges": 41, "oxygens_on_one_Si": 14, "O_O_bonds": 0}, "structure_from_the_learned_potentials": {"cell_angstrom": [10.5, 10.5, 29.0], "elements": "O Si O O Si O O O O O O O Si Si O O Si Si O O Si O O O O O O Si Si O Si Si O Si Si Si O Si O O O Si Si O O O O O Si Si O O Si Si O O O O O O Si O O O O Si O O O O Si O O O O Hf O O Hf O O O O O O O Hf O O O O O O Hf O O O O Hf O O O Hf Hf O O Hf Hf O O O O O O O O Hf O Hf O Hf Hf O Hf O Hf O Hf O Hf Hf O Hf O O Hf O Hf Hf O O Hf O Hf Tb Tb O O O Tb O O O Tb Ti O Ti Tb O Tb O O O O O", "tags": "111010100010011100000100100111111011000101011111000100100001010010110010122222112211112221212122112212111122211111121222122221212111212122211211111111111111111111111", "positions_angstrom": [[2.255, 5.034, 10.337], [1.525, 7.566, 11.619], [0.701, 4.009, 12.353], [10.174, 3.996, 5.347], [6.074, 3.278, 15.001], [6.128, 1.006, 5.825], [5.49, 1.584, 10.183], [4.032, 7.667, 8.448], [0.287, 7.834, 7.663], [8.171, 8.088, 8.012], [4.171, 1.01, 12.349], [9.475, 1.37, 5.738], [5.433, 10.312, 6.719], [3.278, 3.905, 9.698], [9.794, 8.824, 10.018], [9.272, 0.276, 11.846], [9.619, 8.668, 8.413], [2.504, 10.096, 6.981], [2.319, 4.42, 5.725], [2.261, 8.677, 6.179], [0.765, 8.012, 6.118], [6.904, 7.083, 10.114], [1.303, 0.606, 6.608], [10.314, 9.224, 5.508], [9.167, 8.295, 12.538], [5.412, 8.695, 6.402], [7.575, 3.194, 5.649], [8.469, 7.376, 13.654], [5.031, 0.361, 11.172], [4.685, 4.082, 10.582], [6.378, 6.685, 11.624], [7.853, 0.944, 11.433], [10.225, 4.222, 9.948], [4.936, 7.294, 7.144], [3.931, 7.368, 13.227], [0.769, 4.894, 10.997], [6.409, 2.52, 7.951], [6.594, 1.3, 9.012], [6.242, 6.45, 7.591], [2.665, 2.536, 10.26], [8.523, 5.543, 8.571], [9.884, 9.293, 11.566], [10.264, 0.127, 6.392], [7.958, 1.026, 9.796], [6.984, 7.341, 12.973], [2.371, 6.974, 12.846], [6.846, 5.122, 11.748], [4.803, 7.037, 11.857], [9.132, 2.937, 6.055], [0.816, 5.0, 5.979], [6.099, 10.469, 8.202], [2.402, 7.902, 10.34], [6.217, 2.586, 6.326], [9.75, 4.507, 8.445], [0.941, 9.072, 12.079], [9.269, 3.171, 7.659], [0.504, 5.069, 7.577], [4.152, 6.164, 6.268], [0.719, 6.55, 5.415], [4.423, 9.602, 10.39], [3.755, 4.588, 6.498], [0.386, 6.472, 11.26], [2.544, 9.824, 8.573], [3.454, 4.271, 8.062], [7.552, 2.422, 11.991], [7.463, 6.754, 8.584], [4.329, 6.498, 14.487], [6.529, 10.486, 11.872], [3.888, 0.28, 6.578], [4.923, 3.544, 6.0], [3.389, 8.762, 9.45], [9.679, 10.195, 7.855], [3.851, 2.452, 17.819], [2.929, 2.29, 21.633], [0.204, 2.282, 21.828], [4.333, 7.532, 22.123], [2.962, 0.533, 23.584], [8.213, 0.534, 23.584], [0.5, 7.428, 17.642], [3.981, 0.529, 19.891], [0.197, 5.779, 21.832], [8.207, 4.033, 23.599], [4.163, 3.978, 19.955], [6.667, 7.186, 16.974], [1.255, 7.756, 15.887], [6.174, 9.737, 15.87], [9.58, 4.029, 22.124], [2.957, 4.031, 23.594], [0.523, 0.527, 23.643], [9.055, 9.008, 17.693], [2.921, 5.776, 21.636], [9.34, 2.372, 17.982], [8.171, 5.776, 21.638], [8.329, 5.857, 19.524], [8.18, 2.292, 21.638], [0.204, 9.277, 21.824], [6.51, 9.5, 18.421], [6.901, 7.327, 19.69], [1.671, 2.281, 23.216], [8.21, 7.53, 23.589], [1.651, 7.354, 19.402], [5.769, 7.536, 23.653], [5.324, 7.683, 18.425], [0.217, 4.017, 17.934], [8.993, 0.498, 19.796], [5.363, 4.236, 16.162], [4.333, 4.033, 22.123], [6.922, 2.285, 23.22], [5.45, 9.281, 21.831], [1.695, 5.562, 17.543], [6.391, 2.03, 18.5], [9.198, 5.992, 13.892], [9.436, 7.574, 20.004], [4.32, 5.795, 18.017], [1.095, 9.317, 18.136], [0.519, 7.53, 23.648], [5.31, 3.82, 18.195], [5.773, 0.533, 23.646], [9.585, 7.528, 22.12], [5.766, 4.033, 23.652], [8.115, 9.091, 19.538], [4.339, 0.535, 22.119], [2.958, 7.53, 23.591], [6.917, 5.782, 23.223], [5.454, 2.286, 21.83], [8.066, 2.472, 19.469], [5.447, 5.784, 21.837], [2.612, 9.304, 19.516], [2.928, 9.28, 21.635], [2.782, 5.7, 19.449], [0.073, 0.557, 18.073], [1.408, 0.604, 19.733], [1.67, 9.277, 23.215], [3.272, 0.431, 15.656], [8.18, 9.28, 21.636], [2.686, 2.208, 19.502], [0.516, 4.028, 23.65], [9.59, 0.529, 22.118], [6.92, 9.282, 23.217], [7.004, 4.382, 19.139], [9.391, 4.069, 19.976], [1.666, 5.777, 23.22], [8.444, 8.263, 15.005], [1.847, 2.012, 15.683], [9.577, 3.978, 14.128], [5.037, 0.116, 14.259], [3.762, 8.935, 13.639], [0.325, 3.628, 15.92], [2.814, 3.494, 14.721], [3.32, 5.308, 15.833], [0.458, 0.432, 16.107], [7.638, 3.538, 14.847], [1.376, 2.172, 17.797], [5.039, 0.515, 17.486], [6.004, 3.574, 11.779], [9.587, 5.813, 17.904], [7.495, 8.675, 16.483], [2.534, 2.636, 12.537], [1.579, 4.015, 19.559], [1.689, 9.543, 14.733], [3.902, 9.07, 17.969], [1.434, 1.319, 13.825], [4.083, 7.502, 20.057], [5.71, 1.782, 15.489], [5.348, 3.478, 13.474]]}, "structure_after_r2SCAN": {"cell_angstrom": [10.5, 10.5, 29.0], "elements": "O Si O O Si O O O O O O O Si Si O O Si Si O O Si O O O O O O Si Si O Si Si O Si Si Si O Si O O O Si Si O O O O O Si Si O O Si Si O O O O O O Si O O O O Si O O O O Si O O O O Hf O O Hf O O O O O O O Hf O O O O O O Hf O O O O Hf O O O Hf Hf O O Hf Hf O O O O O O O O Hf O Hf O Hf Hf O Hf O Hf O Hf O Hf Hf O Hf O O Hf O Hf Hf O O Hf O Hf Tb Tb O O O Tb O O O Tb Ti O Ti Tb O Tb O O O O O", "tags": "111010100010011100000100100111111011000101011111000100100001010010110010122222112211112221212122112212111122211111121222122221212111212122211211111111111111111111111", "positions_angstrom": [[2.225, 4.917, 10.303], [1.468, 7.388, 11.578], [0.706, 3.842, 12.28], [10.174, 3.996, 5.347], [6.094, 2.989, 14.835], [6.128, 1.006, 5.825], [5.506, 1.562, 10.199], [4.032, 7.667, 8.448], [0.287, 7.834, 7.663], [8.171, 8.088, 8.012], [4.143, 0.837, 12.272], [9.475, 1.37, 5.738], [5.433, 10.312, 6.719], [3.25, 3.809, 9.644], [9.904, 8.799, 9.987], [9.235, 0.088, 11.889], [9.619, 8.668, 8.413], [2.504, 10.096, 6.981], [2.319, 4.42, 5.725], [2.261, 8.677, 6.179], [0.765, 8.012, 6.118], [6.901, 7.064, 10.099], [1.303, 0.606, 6.608], [10.314, 9.224, 5.508], [8.878, 8.005, 12.194], [5.412, 8.695, 6.402], [7.575, 3.194, 5.649], [8.421, 7.108, 13.463], [5.05, 0.267, 11.109], [4.619, 3.96, 10.577], [6.35, 6.5, 11.537], [7.876, 0.835, 11.422], [10.191, 4.102, 9.921], [4.936, 7.294, 7.144], [3.901, 7.082, 13.069], [0.745, 4.759, 10.953], [6.409, 2.52, 7.951], [6.594, 1.3, 9.012], [6.242, 6.45, 7.591], [2.64, 2.404, 10.088], [8.523, 5.543, 8.571], [9.8, 9.099, 11.561], [10.264, 0.127, 6.392], [7.956, 0.971, 9.785], [6.855, 7.037, 12.99], [2.338, 6.672, 12.72], [6.888, 4.955, 11.529], [4.76, 6.797, 11.69], [9.132, 2.937, 6.055], [0.816, 5.0, 5.979], [6.099, 10.469, 8.202], [2.338, 7.943, 10.37], [6.217, 2.586, 6.326], [9.75, 4.507, 8.445], [0.78, 8.774, 12.239], [9.269, 3.171, 7.659], [0.504, 5.069, 7.577], [4.152, 6.164, 6.268], [0.719, 6.55, 5.415], [4.471, 9.514, 10.323], [3.755, 4.588, 6.498], [0.33, 6.332, 11.155], [2.544, 9.824, 8.573], [3.454, 4.271, 8.062], [7.624, 2.312, 11.985], [7.463, 6.754, 8.584], [4.344, 6.222, 14.314], [6.53, 10.388, 11.816], [3.888, 0.28, 6.578], [4.923, 3.544, 6.0], [3.354, 8.732, 9.441], [9.679, 10.195, 7.855], [3.906, 2.073, 17.581], [3.032, 1.867, 21.367], [0.306, 1.859, 21.562], [4.436, 7.108, 21.857], [3.064, 0.11, 23.318], [8.316, 0.11, 23.319], [0.564, 7.022, 17.447], [4.086, 0.11, 19.61], [0.3, 5.355, 21.566], [8.31, 3.609, 23.333], [4.26, 3.587, 19.708], [6.749, 6.833, 16.651], [1.37, 7.267, 15.702], [6.262, 9.407, 15.638], [9.683, 3.606, 21.858], [3.06, 3.607, 23.328], [0.625, 0.104, 23.377], [9.166, 8.566, 17.468], [3.023, 5.353, 21.37], [9.397, 1.948, 17.729], [8.273, 5.353, 21.372], [8.408, 5.436, 19.263], [8.283, 1.869, 21.372], [0.306, 8.853, 21.558], [6.611, 9.087, 18.166], [6.993, 6.9, 19.401], [1.774, 1.858, 22.95], [8.313, 7.106, 23.323], [1.737, 6.969, 19.186], [5.871, 7.113, 23.387], [5.411, 7.262, 18.142], [0.281, 3.609, 17.75], [9.091, 0.074, 19.536], [5.355, 3.932, 15.967], [4.436, 3.61, 21.857], [7.025, 1.861, 22.954], [5.552, 8.858, 21.566], [1.743, 5.152, 17.386], [6.444, 1.629, 18.286], [9.178, 5.73, 13.636], [9.532, 7.149, 19.74], [4.38, 5.417, 17.786], [1.22, 8.923, 17.846], [0.621, 7.107, 23.382], [5.37, 3.42, 17.956], [5.876, 0.11, 23.38], [9.688, 7.104, 21.854], [5.869, 3.609, 23.386], [8.206, 8.667, 19.281], [4.442, 0.111, 21.854], [3.061, 7.106, 23.325], [7.02, 5.358, 22.958], [5.557, 1.862, 21.565], [8.136, 2.058, 19.204], [5.549, 5.361, 21.571], [2.715, 8.889, 19.247], [3.03, 8.857, 21.369], [2.862, 5.299, 19.222], [0.15, 0.148, 17.858], [1.505, 0.18, 19.5], [1.772, 8.854, 22.95], [3.29, 0.079, 15.483], [8.282, 8.857, 21.37], [2.76, 1.801, 19.257], [0.618, 3.605, 23.384], [9.693, 0.106, 21.852], [7.023, 8.858, 22.952], [7.107, 3.966, 18.84], [9.486, 3.65, 19.705], [1.769, 5.353, 22.954], [8.611, 8.036, 14.772], [1.873, 1.667, 15.461], [9.566, 3.697, 13.969], [5.039, -0.208, 14.084], [3.712, 8.649, 13.445], [0.378, 3.281, 15.726], [2.865, 3.158, 14.538], [3.297, 5.002, 15.636], [0.473, 0.067, 15.889], [7.658, 3.261, 14.777], [1.428, 1.778, 17.589], [5.103, 0.126, 17.274], [6.018, 3.418, 11.649], [9.648, 5.403, 17.653], [7.578, 8.34, 16.245], [2.514, 2.43, 12.382], [1.67, 3.597, 19.364], [1.681, 9.162, 14.603], [3.996, 8.636, 17.69], [1.434, 1.039, 13.626], [4.189, 7.105, 19.795], [5.727, 1.483, 15.28], [5.396, 3.293, 13.329]]}, "notes_on_the_results": {"known_limit": "Where our DFT code holds a lanthanide's 4f shell in the core, it uses pslibrary's PAW files with an added f projector. That projector was set by agreement with VASP, so a repeat in VASP isn't wholly independent. "}, "run_times": ["melt and quench of 2 cells with the learned potential PET-MAD, 64 runs (165 atoms): 2,053 to 5,616 s each on 4 vCPUs (AMD EPYC, Intel Xeon).", "r²SCAN relaxation in our DFT code, 128 runs (165 atoms): 130 to 933 s each on 16 vCPUs (AMD EPYC, Intel Xeon).", "HSE06 single point in our DFT code, 4 runs (165 atoms): 661 to 766 s each on 16 vCPUs (AMD EPYC)."]}